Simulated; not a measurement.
{"formula": "CdCl2", "space_group": "R-3m", "property": "infrared spectrum", "method": {"name": "r²SCAN+rVV10, from the harmonic vibrations at Γ and the Born charges, with the response to a field in r²SCAN", "program": "dft", "known_error": "In our tests of r²SCAN on 200 measured infrared and Raman lines of 41 crystals, half of the frequencies were within 1.6% and nine in ten within 7%, soft ones worst, but no intensity was compared with a measurement."}, "notes": ["By symmetry, the optical modes are A1g + Eg, seen in Raman spectra alone; and A2u + Eu, seen in infrared spectra alone.", "Only a few kinds of bond are examined in naming a mode's motion, so it may also stretch others.", "The lines are at their harmonic, transverse frequencies. Stability away from Γ wasn't calculated. Intensities are areas, averaged over directions and for a mole of the formula as it's written. A relative one has the largest as 100, and is null where symmetry forbids the line. Brackets give the direction of the field that is absorbed. Only the main shares of the kinetic energy are given.", "The remaining notes are on the crystal's structure and ground state.", "The gap of a halide in r²SCAN+rVV10 is typically 25 to 35% too narrow, by our tests."], "structure": {"cell": {"a": 3.833, "c": 17.45}, "sites": [["Cd", "3a", 0, 0, 0], ["Cl", "6c", 0, 0, 0.2511]], "relaxed_in": "r²SCAN+rVV10", "starting_structure": "a measured one from the Crystallography Open Database"}, "values": {"infrared_active_lines": 2, "strongest_line_cm-1": 158, "its_intensity_km_per_mol": 305, "total_intensity_km_per_mol": 365, "highest_polar_longitudinal_frequency_cm-1": 239, "lines": [{"frequency_cm-1": 136, "symmetry": "Eg", "relative_intensity": null, "raman_active": true, "kinetic_energy": "Cl 100%"}, {"frequency_cm-1": 158, "symmetry": "Eu (⊥ c)", "relative_intensity": 100, "raman_active": false, "kinetic_energy": "Cl 61%, Cd 39%", "motion": "stretches Cd–Cl"}, {"frequency_cm-1": 208, "symmetry": "A2u (∥ c)", "relative_intensity": 19, "raman_active": false, "kinetic_energy": "Cl 61%, Cd 39%"}, {"frequency_cm-1": 233, "symmetry": "A1g", "relative_intensity": null, "raman_active": true, "kinetic_energy": "Cl 100%"}]}, "ground_state": {"method": "r²SCAN+rVV10", "program": "dft", "energy_above_hull_meV_per_atom": 0, "magnetic_order": "none"}, "notes_on_the_results": {"notes": ["The Born charges, as means over directions and each element's atoms, are 2.28 for Cd and −1.14 for Cl. A line's dipole needn't follow from the mean Born charges, since their principal values run from 1.62 to 2.61 for Cd."]}, "run_times": {"this_property": ["r²SCAN+rVV10 finite-difference Γ-point phonons with their ground state (3 atoms, 196 k-points): 15 s on 4 vCPUs (AMD EPYC).", "r²SCAN DFPT permittivity and Born charges with their ground state (3 atoms, 196 k-points, further k-points of its own for the field's response): 18 s on 4 vCPUs (AMD EPYC).", "Together these used 2.2 vCPU-minutes."]}}